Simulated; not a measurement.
{"step": "RuO(tmm)* → RuO* + tmm*", "abbreviations": {"tmm": "trimethylenemethane, C4H6"}, "face": "Ru(10-15)", "about": "Part of a network of reactions for the thermal atomic layer deposition of Ru on itself. The slab was cut from the crystal at rev-vdW-DF2's lattice (a = 2.711, c = 4.276 Å), and is 7.2 Å thick, with its lowest 50% of atoms held. It has narrow (0001) terraces, between steps of both close-packed sorts. In rev-vdW-DF2's tests of this slab with Cl, CO and an adatom, a finer k-mesh than the energies' moved an energy of adsorption by up to 0.01 eV (0.6%), a wider cell (where the site was the same) by 0.01 eV (0.6%), and more held layers by 0.13 eV (7.0%), where the percentages are of those energies' mean size.", "method": "Plane-wave PAW DFT in our DFT code. rev-vdW-DF2 made the structures and vibrations, from starts that learned potentials proposed, and r²SCAN+rVV10, optB88-vdW and RPBE are single points on those structures. optB88-vdW is close kin to rev-vdW-DF2, so their agreement shows little, and RPBE has no dispersion, so it binds large fragments too weakly. A star marks what is adsorbed. Each fragment is alone in its cell on a clean face, where a film that grows is crowded and rough. Energies are electronic, with no zero-point energy unless they say so. The slab is Ru80, with its lowest 40 atoms held, in a cell of 1.35 nm² by 25 Å, with a dipole correction. Its k-mesh is 2×2 shifted for structures and 3×3 for energies, which are extrapolated from a Gaussian smearing of 0.2 eV. Each energy had a search for lower electronic states. rev-vdW-DF2's also tested for a magnet, and the other methods have spin only where it found one. Wavenumbers are with the slab held still, so by the reduced mass the stretch of a bond to one of its atoms is too low, by up to about half where that atom is much the lighter. Reactants and products are each at their lowest found, and apart, from runs that aren't among those timed here. Atoms count as bonded within 1.22 times the sum of their covalent radii plus 0.1 Å, and hollows of different stacking aren't told apart.", "search": "The learned potential PET-MAD began 32 scans, and refined the lowest, which it also tried at 24 other places. Another learned potential climbed from 32 copies of the lowest tops. DFT tried 4 of the lowest paths, and a lower one may exist. Moves between sites and conformers are taken to be faster than the step. One calculator jumped between all these structures, which is the likely cause of any warning on its trajectory's energy.", "known_errors": ["Against 15 barriers of small molecules on Ru, Rh, Ir and NiAl, derived from measurements (three are those of functionals that match molecular beams, one of them RPBE), the mean absolute error was 0.41 eV (46% of the mean size) in rev-vdW-DF2, 0.50 (55%) in r²SCAN+rVV10, 0.35 (39%) in optB88-vdW and 0.16 (18%) in RPBE. On average rev-vdW-DF2 put the 7 from the gas 0.56 eV (77%) too low, the 5 splittings on the surface 0.29 eV (31%) too low and the 3 recombinations 0.28 eV (22%) too high. In rev-vdW-DF2, 29 differences between them of over 0.2 eV (0.87 on average) were 58% off, and 86% had the right sign. So rev-vdW-DF2 missed our pass mark (0.2 eV and 25%, with differences under 50% off and 85% right in sign). RPBE met it. Trends between faces are barely tested. No measured case had a halogen, a precursor or a large ligand, or was on Mo or a silicide.", "In all 26 whole reactions that were checked against tabulated enthalpies (of metal halides, carbonyls and RuO₄), all four methods put the way from the gaseous precursor to the film too far uphill, by a mean 1.6 to 1.9 eV a molecule (47% to 57% of the mean size). Their spread doesn't show this error, and how it's shared among the steps is unknown.", "A random 162 steps were searched again on PET-MAD alone, about three times as hard and from another seed. In rev-vdW-DF2 its top was over 0.1 eV lower (about 14% of a typical barrier) in 24, and that much higher in 11. Only 10 of the lower ones were converged saddles that lead to the products, and those were at most 0.5 eV lower.", "As a test of the program alone, VASP made r²SCAN+rVV10 single points on the same structures for 1099 steps of smaller fragments without spin. Its barriers differed from our DFT code's by a mean 0.004 eV (0.6% of their mean size), and by at most 0.03."], "outcome": "The top is a saddle that was converged on DFT's forces, with a negative curvature along its mode. DFT relaxations from its two sides gave the structures before and after it. Those could stop at 0.05 eV/Å, so either may be a shelf and no true minimum.", "top_above_the_reactants_eV": {"rev-vdW-DF2": 0.64, "r²SCAN+rVV10": 0.73, "optB88-vdW": 0.62, "RPBE": 0.56, "range": "0.17 eV, 27% of their mean size (0.11 eV without RPBE)"}, "reaction_energy_eV": {"rev-vdW-DF2": -0.06, "r²SCAN+rVV10": -0.03, "optB88-vdW": -0.11, "RPBE": -0.11, "range": "0.08 eV, of values near zero (0.08 eV without RPBE)", "signs": "too near zero to tell"}, "rates": {"about": "By transition-state theory, at kT/h over the highest in free energy of the top and the two sides, with no tunnelling, diffusion or count of equivalent paths. Where two fragments meet, a constant is per site, and is to be multiplied by both coverages. The adsorbate's atoms vibrate harmonically on a rigid slab, with imaginary modes and those under 50 cm⁻¹ raised to that, which understates the entropy of what is loosely bound.", "°C": [200, 300, 400], "forward": {"rev-vdW-DF2_zero_point_change_to_the_top_eV": -0.04, "rev-vdW-DF2_prefactor_over_the_top_at_300_°C_per_s": "9.1e+12", "log10_rate_constant_per_s": {"rev-vdW-DF2": [6.5, 7.6, 8.5], "r²SCAN+rVV10": [5.5, 6.9, 7.8], "optB88-vdW": [6.8, 7.9, 8.7], "RPBE": [7.4, 8.4, 9.1], "range": [1.9, 1.5, 1.3], "range_without_RPBE": [1.3, 1.0, 0.9]}}, "backward": {"rev-vdW-DF2_zero_point_change_to_the_top_eV": -0.06, "rev-vdW-DF2_prefactor_over_the_top_at_300_°C_per_s": "1.0e+13", "log10_rate_constant_per_s": {"rev-vdW-DF2": [6.1, 7.3, 8.2], "r²SCAN+rVV10": [5.5, 6.9, 7.8], "optB88-vdW": [5.9, 7.2, 8.1], "RPBE": [6.4, 7.6, 8.5], "range": [0.9, 0.7, 0.7], "range_without_RPBE": [0.6, 0.4, 0.4]}}}, "in_rev-vdW-DF2": {"apart": {"RuO(tmm)*": "Ru to 5 Ru; C to 1 Ru (×3); O to 2 Ru", "RuO*": "Ru to 5 Ru; O to 2 Ru", "tmm*": "C to 1 Ru (×3)"}, "along_the_path": {"before": {"eV_against_the_top_on_the_structures_mesh": -0.63, "parting_Ru1–C6_Å": 2.24, "bonded": "Ru to 5 Ru; C to 1 Ru (×3); O to 2 Ru"}, "top": {"eV_against_the_top_on_the_structures_mesh": 0.0, "parting_Ru1–C6_Å": 3.16, "bonded": "Ru to 5 Ru; C to 1 Ru (×3); C to 2 Ru; O to 2 Ru"}, "after": {"eV_against_the_top_on_the_structures_mesh": -0.23, "parting_Ru1–C6_Å": 4.18, "bonded": "Ru to 5 Ru; C to 1 Ru (×4); O to 2 Ru"}}, "at_the_top": {"bonds_to_the_slab_Å": {"Ru1–Ru(s)": [2.49, 2.5, 2.51, 2.53, 2.68], "C2–Ru(s)": [2.12], "C5–Ru(s)": [2.27], "C6–Ru(s)": [2.39, 2.39], "C9–Ru(s)": [2.19], "O12–Ru(s)": [2.07, 2.07]}, "own_bonds_Å": {"C2–C5": 1.46, "C5–C6": 1.46, "C5–C9": 1.44, "Ru1–O12": 2.0}, "bader_charge_e": -1.03, "bader_charges_e": {"Ru1": 0.26, "C2": -0.18, "C5": -0.06, "C6": -0.24, "C9": -0.15, "O12": -0.86}, "work_function_eV": {"clean": 4.87, "with_it": 4.68}, "d_band_centre_of_the_bonded_atoms_when_clean_eV": -1.42, "largest_move_of_a_slab_atom_Å": 0.18, "wavenumbers_cm-1": "119i 77 97 152 156 207 221 273 305 321 380 414 424 510 568 591 623 665 820 855 857 926 953 993 1014 1271 1311 1360 1405 1426 2733 2969 3010 3041 3044 3093", "structure_Å": "Ru1 0.00 0.00 0.54; C2 -4.57 0.62 2.14; H3 -5.57 0.77 2.57; H4 -3.82 1.30 2.55; C5 -4.14 -0.78 2.06; C6 -2.76 -1.05 1.65; H7 -2.07 -0.19 1.79; H8 -2.31 -1.99 1.98; C9 -5.01 -1.91 2.18; H10 -6.07 -1.74 2.36; H11 -4.60 -2.82 2.63; O12 1.75 0.18 1.48; Ru(s) -0.30 1.39 -1.49; Ru(s) 0.01 -1.45 -1.49; Ru(s) -2.42 -0.28 -0.58; Ru(s) 1.90 1.50 -0.10; Ru(s) 2.20 -1.09 -0.09; Ru(s) -4.73 0.89 0.05; Ru(s) -4.37 -1.88 0.08"}}, "run_times": ["a search for a fragment's poses with the learned potential PET-MAD (92 atoms): 608 s on 16 vCPUs (AMD EPYC).", "a search for a step's saddles with the learned potential PET-MAD (92 atoms): 1,423 s on 16 vCPUs (AMD EPYC).", "rev-vdW-DF2 search for a saddle and its ends in our DFT code, with the learned potential PET-MAD choosing the steps, 2 runs (92 atoms): 779 to 1,758 s each on 16 vCPUs (AMD EPYC).", "rev-vdW-DF2 relaxation of a slab in our DFT code (80 atoms): 45 s on 16 vCPUs (AMD EPYC).", "rev-vdW-DF2 single point on a slab in our DFT code, with a search for lower electronic states, 3 runs (80 to 92 atoms): 31 to 1,490 s each on 16 vCPUs (AMD EPYC, Intel Xeon).", "r²SCAN+rVV10 single point on a slab in our DFT code, with a search for lower electronic states, 2 runs (80 to 92 atoms): 170 to 901 s each on 16 vCPUs (AMD EPYC, Intel Xeon).", "optB88-vdW single point on a slab in our DFT code, with a search for lower electronic states, 2 runs (80 to 92 atoms): 45 to 114 s each on 16 vCPUs (AMD EPYC, Intel Xeon).", "RPBE single point on a slab in our DFT code, with a search for lower electronic states, 2 runs (80 to 92 atoms): 39 to 152 s each on 16 vCPUs (AMD EPYC, Intel Xeon).", "searches for saddles and their ends with a learned potential, and not DFT (92 atoms): 29 s on one shared H100.", "rev-vdW-DF2 force constants of an adsorbate by finite differences in our DFT code, 2 runs (92 atoms): 1,003 to 1,032 s each on 16 vCPUs (AMD EPYC)."]}